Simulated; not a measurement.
{"title": "H₂O(g) → OH* + H*, at an adatom and the nearest rest atom (bare Si and bare Si) on Si(111)-2×2 with adatoms", "sort": "dissociative adsorption", "process": "epitaxy on Si from the vapour, or its doping, pretreatment or contamination", "equation": "H₂O(g) → OH* + H*", "surface": "Si(111)-2×2 with adatoms: one adatom over a second-layer atom (the T4 site) and one rest atom in each 2×2 unit, as a model of the clean face's larger reconstruction. It is clean. The site is an adatom and the nearest rest atom (Si and Si), which are bare. In the equation, * marks a group on the surface.", "molecules": ["water"], "series": [{"series": "dissociative adsorption, as the reaction changes (crystal: Si; face: (111)-2×2 with adatoms; cover of the other sites: none; at an adatom and the nearest rest atom (bare Si and bare Si))", "what_changes": "the reaction", "here": "H₂O(g) → OH* + H*"}, {"series": "dissociative adsorption, as the face changes (reaction: H₂O(g) → OH* + H*; crystal: Si; cover of the other sites: none)", "what_changes": "the face", "here": "(111)-2×2 with adatoms, at an adatom and the nearest rest atom (bare Si and bare Si)"}, {"series": "dissociative adsorption, as the crystal changes (reaction: H₂O(g) → OH* + H*; face: (111)-2×2 with adatoms; cover of the other sites: none; site: an adatom and the nearest rest atom)", "what_changes": "the crystal", "here": "Si, at an adatom and the nearest rest atom (bare Si and bare Si)"}], "method": {"slab": "The slab has 8 atomic layers, and was built at the bulk's r²SCAN+rVV10 lattice constants. Its lowest two layers are held, as is the underside's ending of H. The top's reconstruction and cover were chosen, and weren't tested against others. For this record DFT relaxed all but the 36 held atoms of the slab's 111 (Si₉₉H₁₂), in a periodic cell of 13.31 by 13.31 Å at 60° (1.54 nm²) that is 27.5 Å high. Any DFT that went into making the slab beforehand, as for its lattice constants, was done in our DFT code, another plane-wave PAW code.", "dft": "Plane-wave PAW DFT in VASP 6.6.1, with a cutoff of 500 eV, a 2×2 mesh of k-points shifted from Γ by 0.5 and 0.5 of a step, Gaussian smearing of 0.02 eV and a dipole correction. Each gas is one molecule in a box, at the same cutoff. The PAW datasets are VASP's H_GW, O_GW_new and Si, whose projectors are applied in real space on slabs. Structures were converged on r²SCAN+rVV10's own forces, to 0.03 eV/Å unless a doubt says otherwise, by our optimiser, in which a learned potential only chooses the next point. Each energy is then a single point from a fresh start, with its total moment held at a whole number. Where a closed shell on a slab had orbitals that polarise easily, or a narrow gap, a start with opposed moments was tried too, and a triplet if that won, if the gap was narrow or, in r²SCAN+rVV10, if one atom had filled and empty levels close together. A molecule with a small gap was tried at other total moments. Other methods began from r²SCAN+rVV10's moments, and on a slab kept an open shell's total. The lowest state is given, and that search can miss a lower one. The values in HSE06-D3(BJ), rev-vdW-DF2 and RPBE are such single points on r²SCAN+rVV10's structures, and not those methods' own minima or saddles. RPBE has no dispersion term, so can put a state that dispersion binds, as it does a large adsorbed molecule, far too high. Short launches in RPBE start each run, seed its spins, and print the charges of r²SCAN+rVV10's orbitals, which they then hold still. Their energies and forces, of which VASP can warn, aren't used.", "search": "Paths were searched with the potential PET-MAD (PET-MAD-S 1.6, learned from r²SCAN without spin), with D3(BJ) added. From 4 choices of reacting atoms it relaxed 98 poses with the bonds half made, tried to climb from 8 of them to saddles, and drove the bonds from 10 other starts, and found 16 paths, repeats included. The choices were of these sorts: OH goes to the Si adatom and H to the Si rest atom; OH goes to the Si rest atom and H to the Si adatom. 2 of the lowest paths were then tried in DFT. The record gives one that runs downhill from the gas if there is one, and otherwise the lowest, preferring those without side reactions. Each saddle has a negative curvature in DFT, and was followed down on both sides. A lower path, or another reaction altogether, may exist. Any barrier between the gas and the path's start wasn't searched for in DFT.", "zero_point_terms": "They are harmonic, from the vibrations of 12 atoms at and around the reacting bonds, with all the others held. Each is for r²SCAN+rVV10's own states, and needn't suit a method whose value is between others. DFT's are from central differences of 0.03 Å, which soften the turning of an X–H, so that a free H₂'s or HF's reads up to about 200i cm⁻¹. "}, "known_errors": ["This sort of step missed our check against measurements. Against 3 measured activation energies of hydrides' and HCl's sticking on Si(001) and Ge(001), with zero-point terms added and the lowest of our mechanisms for each, r²SCAN+rVV10 was off by 0.33 eV on average (98% of their mean size), and too low in each. On the same structures the error was 0.26 eV (77%) in HSE06-D3(BJ), 0.21 eV (62%) in rev-vdW-DF2, 0.19 eV (57%) in RPBE. An apparent activation energy of sticking is only a rough measure of the saddle's energy from the gas. These checks, and any counts of repeated searches, are from calculations in our DFT code, another code. On our DFT code's structures for 81 cases, VASP's barriers and energies differed from that code's by a mean 0.016 eV in r²SCAN+rVV10 (1.4% of their mean size), by 0.009 eV or less in HSE06-D3(BJ) and RPBE (under 1%), and by 0.031 eV in rev-vdW-DF2 (3%). In the 38 quickest of 64 cases that were repeated whole, r²SCAN+rVV10's values differed by a median 0.013 eV (1%). But three of those searches ended with another path or site, and had values up to fourfold, or 1.5 eV, apart.", "In 94 random steps of this kind, a second search with two to four times the tries found a path more than 0.1 eV lower, or one with no barrier, in 6, where barriers averaged 1.0 eV. Six slower ones hadn't ended, and neither search can find a mechanism that wasn't among its routes.", "In our DFT code, a finer k-mesh moved barriers and reaction energies by under 0.01 eV on average (under 1%), and by 0.17 eV at most.", "Energies are electronic ones, extrapolated to no smearing, with no zero-point, thermal or entropy terms and no spin–orbit coupling. They hold for this slab and coverage, and the slab's size wasn't varied for this case."], "reacting_bonds": {"site_and_mechanism": "OH goes to the Si adatom and H to the Si rest atom", "bonds_to_form": ["O112–Si110", "H113–Si3"], "bonds_to_break": ["O112–H113"]}, "outcome": "One saddle was found on the path.", "values": [{"quantity": "barrier", "definition": "The energy of the saddle less that of the path's start.", "eV": {"r²SCAN+rVV10": 0.16, "HSE06-D3(BJ)": 0.19, "rev-vdW-DF2": 0.17, "RPBE": 0.31}, "agreement": "The slab's 3 methods with dispersion span 0.03 eV, or 19% of r²SCAN+rVV10's value.", "zero_point_term_to_add_eV": {"r²SCAN+rVV10": -0.12}}, {"quantity": "saddle's energy from the gas", "definition": "The energy of the saddle less that of the reactants apart. It's negative where the saddle lies below the gas's level.", "eV": {"r²SCAN+rVV10": -0.2, "HSE06-D3(BJ)": -0.19, "rev-vdW-DF2": -0.17, "RPBE": 0.22}, "agreement": "The slab's 3 methods with dispersion agree on the sign, and span 0.03 eV, or 15% of r²SCAN+rVV10's value. RPBE, without dispersion, has the opposite sign to r²SCAN+rVV10.", "zero_point_term_to_add_eV": {"r²SCAN+rVV10": -0.04}}, {"quantity": "reverse barrier", "definition": "The energy of the saddle less that of the path's end.", "eV": {"r²SCAN+rVV10": 2.35, "HSE06-D3(BJ)": 2.33, "rev-vdW-DF2": 2.08, "RPBE": 2.25}, "agreement": "The slab's 3 methods with dispersion span 0.27 eV, or 11% of r²SCAN+rVV10's value.", "zero_point_term_to_add_eV": {"r²SCAN+rVV10": -0.07}}, {"quantity": "adsorption energy", "definition": "The energy of the path's start less that of the reactants apart. It's negative where the gas binds, before it reacts. Only places near the reacting sites were searched.", "eV": {"r²SCAN+rVV10": -0.37, "HSE06-D3(BJ)": -0.38, "rev-vdW-DF2": -0.34, "RPBE": -0.09}, "agreement": "The slab's 3 methods with dispersion agree on the sign, and span 0.04 eV, or 11% of r²SCAN+rVV10's value. RPBE, without dispersion, has the same sign as r²SCAN+rVV10.", "zero_point_term_to_add_eV": {"r²SCAN+rVV10": 0.07}}, {"quantity": "reaction energy", "definition": "The energy of the path's end less that of the reactants apart. It's negative where the step releases energy. The product is the minimum in which this path ends, and may not be the lowest.", "eV": {"r²SCAN+rVV10": -2.55, "HSE06-D3(BJ)": -2.52, "rev-vdW-DF2": -2.25, "RPBE": -2.03}, "agreement": "The slab's 3 methods with dispersion agree on the sign, and span 0.30 eV, or 12% of r²SCAN+rVV10's value. RPBE, without dispersion, has the same sign as r²SCAN+rVV10.", "zero_point_term_to_add_eV": {"r²SCAN+rVV10": 0.02}}], "rate_constants": {"about": "log₁₀ of rates in s⁻¹ over one saddle at one site, by harmonic transition-state theory. Each takes its method's energies, and r²SCAN+rVV10's quantum vibrations of the atoms that the zero-point terms cover, with those under 50 cm⁻¹ raised to that. The spread is that of the methods with dispersion. It isn't the whole error, since tunnelling, other paths, anharmonic motion and the other atoms' entropy are left out. None is given where a barrier is too low for the theory, or from a molecule that the method binds by under 3kT. They haven't been checked against measurements, and aren't rates of growth or etching.", "tables": [{"of": "From the gas over the saddle. It's for a free site and an ideal gas at 1 Torr, and holds while adsorbed molecules mostly desorb again. None is given where they would mostly fill the site.", "rates": [{"celsius": 400, "log10_per_second": {"r²SCAN+rVV10": 3.9, "HSE06-D3(BJ)": 3.8, "rev-vdW-DF2": 3.7, "RPBE": 0.7}, "spread_in_decades": 0.2}, {"celsius": 600, "log10_per_second": {"r²SCAN+rVV10": 3.5, "HSE06-D3(BJ)": 3.4, "rev-vdW-DF2": 3.4, "RPBE": 1.1}, "spread_in_decades": 0.1}, {"celsius": 800, "log10_per_second": {"r²SCAN+rVV10": 3.4, "HSE06-D3(BJ)": 3.3, "rev-vdW-DF2": 3.2, "RPBE": 1.4}, "spread_in_decades": 0.2}, {"celsius": 1000, "log10_per_second": {"r²SCAN+rVV10": 3.3, "HSE06-D3(BJ)": 3.2, "rev-vdW-DF2": 3.1, "RPBE": 1.6}, "spread_in_decades": 0.2}]}, {"of": "From the path's start over the saddle. The molecule can desorb instead, so this doesn't rank gases by how readily they react.", "rates": [{"celsius": 400, "log10_per_second": {"r²SCAN+rVV10": 11.0, "HSE06-D3(BJ)": 10.8, "rev-vdW-DF2": 11.0, "RPBE": null}, "spread_in_decades": 0.2}, {"celsius": 600, "log10_per_second": {"r²SCAN+rVV10": 11.1, "HSE06-D3(BJ)": 10.9, "rev-vdW-DF2": 11.0, "RPBE": null}, "spread_in_decades": 0.2}, {"celsius": 800, "log10_per_second": {"r²SCAN+rVV10": 11.1, "HSE06-D3(BJ)": 11.0, "rev-vdW-DF2": null, "RPBE": null}}]}, {"of": "Backwards from the path's end over the saddle.", "rates": [{"celsius": 400, "log10_per_second": {"r²SCAN+rVV10": -4.5, "HSE06-D3(BJ)": -4.4, "rev-vdW-DF2": -2.5, "RPBE": -3.8}, "spread_in_decades": 2.0}, {"celsius": 600, "log10_per_second": {"r²SCAN+rVV10": -0.5, "HSE06-D3(BJ)": -0.4, "rev-vdW-DF2": 1.0, "RPBE": 0.0}, "spread_in_decades": 1.5}, {"celsius": 800, "log10_per_second": {"r²SCAN+rVV10": 2.0, "HSE06-D3(BJ)": 2.0, "rev-vdW-DF2": 3.2, "RPBE": 2.4}, "spread_in_decades": 1.2}, {"celsius": 1000, "log10_per_second": {"r²SCAN+rVV10": 3.7, "HSE06-D3(BJ)": 3.7, "rev-vdW-DF2": 4.7, "RPBE": 4.0}, "spread_in_decades": 1.0}]}]}, "notes": ["HSE06-D3(BJ)'s exact exchange is on VASP's coarser grid (PRECFOCK = Fast). "], "states": {"about": "All of these are r²SCAN+rVV10's, unless a key names another method. An atom's number is its place in the cell, and a bonded neighbour is any atom within about 1.3 times the sum of the covalent radii, which at a saddle can be a mere contact. Energies count from the surface before the step, with any arriving gas far away. An imaginary wavenumber is from DFT's curvature along a direction that the optimiser's model gave, so its size is roughly a lower limit. Stiff vibrations are the harmonic ones above 1300 cm⁻¹, of the atoms around the reacting bonds alone. A slab's gap and edges are those of the whole thin slab at its k-points, surface states and underside included, so they aren't the material's own. Those points omit Γ, so they can overstate even the slab's gap, and serve only to compare states. Where a molecule has no bound empty level, its LUMO is a state of its box. The dipole is the whole cell's, and is positive where its positive end is on top. Bader's charges are left out where their basins were doubtful, and on a slab with covalent bonds between like atoms, where their signs can mislead. Hirshfeld's are on another scale, and are usually several times smaller. ", "in_order": [{"state": "the surface before the step", "is": "a minimum", "bonded_neighbours_Å": {"Si3": "Si15 2.35, Si17 2.35, Si14 2.35", "Si110": "Si16 2.40, Si2 2.47, Si4 2.47, Si6 2.47"}, "hirshfeld_charges_e": {"Si3": -0.12, "Si110": 0.06}, "gap_eV": {"r²SCAN+rVV10": 0.79, "HSE06-D3(BJ)": 1.12}, "band_edges_from_the_vacuum_eV": {"r²SCAN+rVV10": {"highest_filled": -5.13, "lowest_empty": -4.34}, "HSE06-D3(BJ)": {"highest_filled": -5.25, "lowest_empty": -4.13}}, "dipole_e_Å": -0.23}, {"state": "the arriving gas", "is": "a molecule of H₂O", "lengths_Å": {"O112–H113": 0.96}, "stiff_vibrations_per_cm": [1631, 3777, 3881], "bonded_neighbours_Å": {"O112": "H114 0.96, H113 0.96", "H113": "O112 0.96"}, "hirshfeld_charges_e": {"O112": -0.31, "H113": 0.15}, "homo_lumo_gap_eV": {"r²SCAN+rVV10": 7.2, "HSE06-D3(BJ)": 7.96}}, {"state": "the path's start", "is": "a minimum", "energy_eV": -0.37, "lengths_Å": {"O112–Si110": 2.37, "H113–Si3": 2.75, "O112–H113": 0.98}, "stiff_vibrations_per_cm": [1617, 3428, 3769], "bonded_neighbours_Å": {"Si3": "Si17 2.35, Si14 2.35, Si15 2.36", "Si110": "Si6 2.42, Si2 2.43, Si16 2.46, Si4 2.56", "O112": "H114 0.97, H113 0.98", "H113": "O112 0.98"}, "hirshfeld_charges_e": {"Si3": -0.14, "Si110": 0.1, "O112": -0.22, "H113": 0.12}, "gap_eV": {"r²SCAN+rVV10": 0.79, "HSE06-D3(BJ)": 1.1}, "dipole_e_Å": 0.02}, {"state": "the saddle", "is": "a saddle", "energy_eV": -0.2, "lengths_Å": {"O112–Si110": 1.89, "H113–Si3": 1.94, "O112–H113": 1.18}, "angles_deg": {"H113–O112–Si110": 115, "O112–H113–Si3": 160}, "imaginary_wavenumber_per_cm": 765, "stiff_vibrations_per_cm": [1415, 3690], "bonded_neighbours_Å": {"Si3": "Si17 2.34, Si14 2.35, Si15 2.36", "Si110": "O112 1.89, Si6 2.40, Si2 2.42, Si16 2.62", "O112": "H114 0.97, H113 1.18, Si110 1.89", "H113": "O112 1.18"}, "hirshfeld_charges_e": {"Si3": -0.08, "Si110": 0.11, "O112": -0.18, "H113": 0.05}, "gap_eV": {"r²SCAN+rVV10": 0.73, "HSE06-D3(BJ)": 1.05}, "dipole_e_Å": 0.07, "other_bonds_since_the_reactants": "Si4–Si110 parted"}, {"state": "the path's end", "is": "a minimum", "energy_eV": -2.55, "lengths_Å": {"O112–Si110": 1.64, "H113–Si3": 1.49, "O112–H113": 4.61}, "stiff_vibrations_per_cm": [2154, 3807], "bonded_neighbours_Å": {"Si3": "H113 1.49, Si15 2.33, Si17 2.34, Si14 2.34", "Si110": "O112 1.64, Si6 2.44, Si4 2.47, Si2 2.47, Si16 2.65", "O112": "H114 0.96, Si110 1.64", "H113": "Si3 1.49"}, "hirshfeld_charges_e": {"Si3": 0.05, "Si110": 0.19, "O112": -0.3, "H113": -0.07}, "gap_eV": {"r²SCAN+rVV10": 0.71, "HSE06-D3(BJ)": 1.03}, "dipole_e_Å": -0.04}]}, "structures": {"about": "Positions in Å of the reacting groups and the atoms that hold them, with the vacuum along +z. The slab is periodic in its plane, so two bonded atoms may be printed a cell apart. The minima and saddles are r²SCAN+rVV10's.", "the path's start": "Si2 8.93 0.11 17.54; Si3 5.57 1.92 18.13; Si4 12.05 1.93 17.58; Si6 8.92 3.74 17.55; Si14 6.59 0.11 17.02; Si15 3.47 1.93 17.07; Si16 9.98 1.93 16.42; Si17 6.59 3.73 17.02; Si110 9.84 1.93 18.87; O112 8.27 1.94 20.65; H113 7.43 2.05 20.15; H114 8.21 1.05 21.02", "the saddle": "Si2 8.92 0.09 17.54; Si3 5.63 1.93 17.99; Si4 12.08 1.93 17.62; Si6 8.91 3.75 17.55; Si14 6.61 0.06 16.96; Si15 3.45 1.93 17.09; Si16 10.03 1.92 16.50; Si17 6.61 3.79 16.95; Si110 9.41 1.93 19.04; O112 7.85 1.96 20.11; H113 6.84 1.99 19.50; H114 7.76 1.18 20.68", "the path's end": "Si2 9.00 0.17 17.65; Si3 5.55 1.92 17.75; Si4 12.00 1.92 17.65; Si6 9.00 3.68 17.65; Si14 6.69 0.02 17.02; Si15 3.34 1.92 17.00; Si16 9.99 1.92 16.41; Si17 6.68 3.83 17.02; Si110 9.98 1.94 19.06; O112 9.91 2.03 20.70; H113 5.53 1.92 19.25; H114 10.31 1.31 21.20"}, "run_times": ["relaxations with the learned potential PET-MAD and D3(BJ) (111 atoms): 51 s on 8 vCPUs (AMD EPYC).", "search for the step's paths with the learned potential PET-MAD and D3(BJ) (114 atoms): 3,486 s on 16 vCPUs (AMD EPYC).", "r²SCAN+rVV10 relaxation in VASP, with the learned potential PET-MAD choosing the steps, 4 runs (111 to 114 atoms): 1,087 to 2,950 s each on 32 vCPUs (AMD EPYC, Intel Xeon).", "r²SCAN+rVV10 single point in VASP, after a rough start in RPBE, 7 runs (111 to 114 atoms): 563 to 4,172 s each on 32 vCPUs (AMD EPYC, Intel Xeon).", "r²SCAN+rVV10 relaxation of a molecule in VASP, with the learned potential PET-MAD choosing the steps (3 atoms): 133 s on 8 vCPUs (Intel Xeon).", "r²SCAN+rVV10 single point of a molecule in VASP, after a rough start in RPBE (3 atoms): 155 s on 8 vCPUs (AMD EPYC).", "r²SCAN+rVV10 search for saddles and their ends in VASP, with the learned potential PET-MAD choosing the steps (114 atoms): 5,855 s on 32 vCPUs (Intel Xeon).", "rev-vdW-DF2 single point of a molecule in VASP, after a rough start in RPBE (3 atoms): 42 s on 8 vCPUs (AMD EPYC).", "RPBE single point of a molecule in VASP, after a rough start in RPBE (3 atoms): 24 s on 8 vCPUs (AMD EPYC).", "HSE06-D3(BJ) single point of a molecule in VASP, after a rough start in RPBE (3 atoms): 37 s on 8 vCPUs (AMD EPYC).", "rev-vdW-DF2 single point in VASP, after a rough start in RPBE, 4 runs (111 to 114 atoms): 395 to 1,012 s each on 32 vCPUs (AMD EPYC).", "RPBE single point in VASP, after a rough start in RPBE, 4 runs (111 to 114 atoms): 190 to 881 s each on 32 vCPUs (AMD EPYC, Intel Xeon).", "HSE06-D3(BJ) single point in VASP, after a rough start in RPBE, 4 runs (111 to 114 atoms): 1,419 to 2,961 s each on 32 vCPUs (AMD EPYC).", "r²SCAN+rVV10 force constants by finite differences in VASP, 4 runs (111 to 114 atoms): 7,386 to 15,334 s each on 32 vCPUs (AMD EPYC, Intel Xeon).", "r²SCAN+rVV10 force constants by finite differences in VASP (3 atoms): 594 s on 8 vCPUs (AMD EPYC)."]}